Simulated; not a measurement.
{"film": "amorphous In–Ga–Zn oxide (In:Ga:Zn = 2:3:1)", "defect": "an oxygen vacancy", "method": "Plane-wave PAW DFT in VASP 6.6.1, with the potentials In_d, Ga_d_GW, Zn, O and H, at 450 eV, in a periodic amorphous cell of about 72 metal atoms, made self-consistent at the one k-point (¼, ¼, ¼). Each run begins with a rough one in PBEsol, which in a charged cell gives a BRMIX warning, as it starts from neutral atoms. Every run is a single point at a structure that r²SCAN relaxed in our DFT code, in a cell that a learned potential had quenched. A defect's structure is a minimum from a search about one site. It needn't be the lowest there, nor its charge the stable one. The cell has one defect for about 100 O, and a uniform background cancels any charge. Its O are matched to the perfect film's by the least movement, which also names any vacant site, and a distance from the defect is from the nearest of that site and its H. r²SCAN and LAK are meta-GGAs, and HSE06 is a screened hybrid. A shift is a core electron's binding energy, as XPS sees it, less its element's mean in the perfect cell. An initial-state shift has no hole, and is that of the depth of r²SCAN's 1s level, for the metals too. A shift with the hole comes from the cost in total energy of taking an electron from one atom's O 1s, In 3d, Ga 2p or Zn 2p shell and out of the cell, while the valence electrons relax, without spin, and the atoms and the other core electrons are held. That cost less the 1s level's depth is set against its mean over eight O, or two atoms of that metal, drawn at random from the perfect cell, and the difference is added to the initial-state shift. A defect's cell is aligned with the perfect one on the levels of the half of the atoms that lie furthest from the defect. The atoms described are any hydroxyl's O, the nearest metal to any H on metal and, where electrons are trapped, the nearby metal or pair of metals whose spheres gain most s electrons in r²SCAN. Beside an H, those must also match the metals that hold the electrons in our DFT code. If that leaves no O or no metal, the most changed one is added, which is that within 4 Å whose 1s level the defect moves most, up or down. In, Ga and Zn count as bonded to O within 2.65, 2.35 and 2.5 Å, and to H within 2.45, 2.2 and 2.25, and H to O within 1.3.", "film's_making": "The film is modelled by 8 cubic, periodic and stoichiometric cells of 174 atoms, with no surface and no hydrogen of their own. A learned potential cooled each from a melt, at 10 K/ps from 1,900 to 700 K, at no pressure. r²SCAN relaxed the cells to zero pressure, though a cube keeps a shear stress of about 1 GPa, and aged them: it put a vacancy (neutral, and +2) or a proton at each O, or a hydride beside each metal atom, relaxed, undid that and relaxed again, and kept any form that was over 0.04 eV lower with no O–O or metal–metal bond. A wider search can still find lower ones. A sputtered or ALD film isn't made so, and its structure may differ.", "known_errors": "An initial-state shift can have the wrong sign beside a defect: in our first 450 or so defects, r²SCAN's hole added 0.4 to 1.0 eV at a hydroxyl, and took 0.3 to 1.0 eV from a metal with trapped electrons, 0.2 ± 0.1 from a hydride's metal and 0.1 ± 0.2 from an O beside a vacancy. Beside a charged defect that was alone, with no free carriers, the shifts would be roughly 0.2 eV higher for each positive charge and lower for each negative one, which can be 100% of them, and that isn't added. The few drawn atoms leave the zero of the shifts with a hole unsure by about 0.04 eV, or 8% of a shift of 0.5 eV. In five defects' cells, a cutoff of 600 eV or four k-points moved r²SCAN's shifts by at most 0.01 eV, or 2% of their mean size. Between gases, such shifts were within about 5% of those of PySCF with all electrons, though each metal had only two or three gases. No larger cell was tried, and no second code has repeated a film.", "lab_check": "Against hydroxyls' measured O 1s shifts in eight crystalline hydroxides and oxyhydroxides, r²SCAN's were 14% (0.16 eV) off on average, mostly too small, which passes our bar of 25%. LAK's and HSE06's were 12% off. In amorphous InGaZnO₄, ZnGa₂O₄ and ZnAl₂O₄, seven separations of O 1s from a metal's line, less the same in that metal's own oxide, were 92% (0.23 eV) off in r²SCAN, which misses that bar, though the sources themselves scatter by 0.1 to 0.3 eV. The shifts of metal–metal bonds in GaSe and InSe had the right sign and were 33% too small, but are too few for a test. No shift at a vacancy or a hydride was checked.", "series": "XPS shifts: oxygen vacancies in amorphous In–Ga–Zn oxide (In:Ga:Zn = 2:3:1)", "cell": {"name": "cell 5, site 133", "atoms_with_no_defect": "In24 Ga36 Zn12 O102", "side_Å": 12.95, "film's_density_g/cm³": 5.81}, "charge": "+2", "metals_about_the_vacant_site_in_the_perfect_film": "In2GaZn", "atoms_within_4_Å_of_the_defect_or_described_below,_by_their_numbers_in_this_cell,_xyz_in_Å": "the vacant site: 0.00 0.00 0.00; In 16: 0.73 -1.59 1.43; Zn 68: -0.23 1.74 1.55; O 143: 0.87 0.37 2.32; O 91: -1.90 -1.37 1.00; O 95: 2.45 -0.63 0.49; O 81: 0.13 -2.72 -0.21; O 138: -2.08 -0.38 -1.90; O 105: -2.02 1.98 0.50; In 10: -2.88 0.14 -0.03; Ga 47: 2.68 -0.07 -1.23; O 149: 0.25 3.01 0.22; O 127: 1.75 0.97 -2.35; Ga 26: 2.78 0.74 1.81; O 74: -0.83 2.58 -2.34; O 82: 2.96 2.12 0.59; Ga 46: -1.36 3.38 -0.70; O 137: 2.58 -1.73 -2.14; In 2: -1.76 -3.46 0.13; Ga 39: 1.00 2.54 -2.77; In 5: 1.09 -3.19 -2.03", "atoms": [{"line": "O 1s of atom 95", "is": "the most changed O within 4 Å", "neighbours_(and_how_many_O_each_metal_has)": "Ga at 1.82 Å (4 O), Ga at 1.93 Å (5 O), In at 2.19 Å (5 O), Zn at 2.31 Å (5 O)", "from_the_defect_Å": 2.58, "in_the_perfect_film": "Ga at 1.88 Å (4 O), Ga at 1.93 Å (5 O), Zn at 2.17 Å (5 O), In at 2.29 Å (6 O)", "moved_from_there_Å": 0.17, "initial-state_shift_in_r²SCAN_eV": -0.09, "of_which_the_change_from_the_perfect_film_eV": 0.54, "shift_with_the_hole_eV": {"r²SCAN": -0.04, "LAK": -0.07, "HSE06": -0.04}}, {"line": "Zn 2p of atom 68", "is": "the most changed metal within 4 Å", "neighbours": "O at 1.90, 1.92, 2.01 and 2.08 Å; nearest metal Ga at 3.01 Å", "from_the_defect_Å": 2.35, "in_the_perfect_film": "O at 1.92, 1.98, 2.11, 2.11 and 2.23 Å; nearest metal Ga at 2.92 Å", "moved_from_there_Å": 0.29, "initial-state_shift_in_r²SCAN_eV": 0.05, "of_which_the_change_from_the_perfect_film_eV": 0.5, "shift_with_the_hole_eV": {"r²SCAN": 0.01, "LAK": -0.01, "HSE06": 0.01}}], "other_atoms_within_4_Å": {"columns": "the atom (and its neighbours), its distance from the defect in Å, its initial-state shift in r²SCAN, and the change in that from the perfect film, in eV", "rows": ["In 16 (5 O, was 6 O) 2.26 0.44 0.31", "O 143 (InGa2Zn) 2.51 0.55 0.54", "O 91 (In2Ga) 2.55 0.15 0.26", "O 81 (In3) 2.73 -0.29 0.15", "O 138 (In2Ga) 2.85 -0.06 0.08", "O 105 (In2GaZn) 2.87 0.31 0.12", "In 10 (5 O) 2.89 0.29 0.06", "Ga 47 (4 O) 2.95 -0.41 0.10", "O 149 (InGaZn) 3.02 -0.92 0.08", "O 127 (Ga2) 3.08 -0.86 -0.23", "Ga 26 (5 O) 3.40 -0.26 0.36", "O 74 (InGa2) 3.59 0.04 -0.23", "O 82 (InGa2) 3.68 0.18 0.52", "Ga 46 (5 O, was 4 O) 3.71 -0.10 -0.12", "O 137 (InGaZn) 3.77 -0.22 0.20", "In 2 (6 O) 3.88 0.13 0.05", "Ga 39 (4 O) 3.89 -0.25 -0.05", "In 5 (5 O) 3.94 0.05 0.12"]}, "initial-state_shifts_in_r²SCAN_of_the_cell's_101_O": {"mean_change_from_the_perfect_film_of_the_11_within_4_Å_eV": 0.18, "greatest_eV": {"here": 1.07, "at_the_same_sites_in_the_perfect_film": 1.01}, "number_over_+0.8_eV": {"here": 2, "at_the_same_sites_in_the_perfect_film": 2}}, "rough_addition_to_the_shifts_beside_the_defect_if_it_were_alone,_with_no_background_or_free_carriers,_as_a_point_charge_in_the_film's_calculated_static_permittivity_eV": 0.4, "mean_seconds_for_one_hole_on_16_vCPUs,_with_the_last_two_starting_from_r²SCAN's_orbitals": {"the start in PBEsol": 342, "r²SCAN": 522, "LAK": 633, "HSE06": 3362}, "run_times": ["r²SCAN ground state, with core levels and field gradients, in VASP, 2 runs (173 to 174 atoms): 705 to 768 s each on 16 vCPUs (AMD EPYC, Intel Xeon).", "single points with a core hole in r²SCAN, then LAK, then HSE06, in VASP, 2 runs (173 atoms): 4,605 to 5,118 s each on 16 vCPUs (AMD EPYC).", "LAK ground state, with core levels and field gradients, in VASP (173 atoms): 838 s on 16 vCPUs (Intel Xeon).", "HSE06 ground state, with core levels and field gradients, in VASP (173 atoms): 2,530 s on 16 vCPUs (AMD EPYC)."]}